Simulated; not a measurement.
{"subject": "Diffusion of Cu along the coincidence interface of Mo(001) with TiN(001)", "series": ["Solutes and the host's own atoms diffusing along the coincidence interface of Mo(001) with TiN(001), in which the moving element changes", "Diffusion of Cu along interfaces of Mo (bcc), in which the liner or cap changes"], "method": "Plane-wave PAW r²SCAN, at a cutoff of 510 eV, with no spin–orbit coupling, zero-point energy, tunnelling or entropy. The periodic cell has 146 sites and one defect, 8.9 Å from its images. Its size is fixed, as are the atoms at its second interface, 15.0 Å away through the Mo and 8.6 Å on the other side. The perfect crystal's cell has 128 sites, and meshes that are about as dense. A learned potential proposed the defect's forms and the hops between them, some of several atoms at once, from 4.5 Å into the Mo, where heights are negative, to 1.0 Å beyond the interface. The guest wasn't tried on the sites of the TiN or inside that, where it may lie lower. An optimiser of ours then relaxed on r²SCAN's forces the forms that might be lowest, and the forms and saddles of the lowest routes, aiming at 0.03 eV/Å, on 5 k-points and with a Gaussian smearing of 0.25 eV. Those runs had no spin. It passed by those of the host's hops that the potential, corrected by the case's DFT results, put about 0.3 eV or more under their route's top. Hops in which atoms pass from site to site in a ring round the cell were left out. Each relaxed hop was traced from end to end, in steps that move no atom by more than about 1 Å, so a short one may have no points but its ends and its top. No frequencies were calculated. Each energy is a single point on 33 k-points, with a search for lower electronic states, extrapolated from a smearing of 0.15 eV. There the program solves a few k-points and interpolates to the rest, and the search's trials take a coarser mesh. The other methods are such single points on r²SCAN's deciding structures, on 33 k-points, scaled to their own volume of Mo: PBEsol (480 eV, lengths × 0.9932) and RPBE (480 eV, lengths × 1.008). Lengths, charges and moments are r²SCAN's. A route is a chain of hops that carries Cu on without end, at least partly along the named direction, and its migration barrier is its highest point over that defect's lowest form. A guest and its vacancy or extra atom travel together, within about half the cell's width, so routes on which they part are left out. Each activation energy counts from the lowest state in its own cell, so where the interface binds the mover it can have a higher one than the crystal and still carry more. An activation energy adds the cost of forming that defect from the lowest state of Cu in the same cell, with the host's atoms taken from or given to the perfect crystal.", "known_errors": "In random cases without a gap, a second search, twice as hard and on another potential, changed the easiest direction's value by 0.03 eV on average (2% of the mean value), and by over 0.1 eV in 4 of 32, and the other direction's by 0.02 eV on average (1% of the mean value), and by over 0.1 eV in 3 of 32. In tests, mostly of metals' grain boundaries, a new search in a cell of about twice the area changed the easiest direction's value by 0.15 eV on average (8% of the mean value), and by over 0.1 eV in 7 of 12, and the other direction's by 0.13 eV on average (6% of the mean value), and by over 0.1 eV in 3 of 11. One ordered boundary or interface at 0 K isn't a real one, which is more disordered and has many routes.", "lab_check": "This sort missed its lab check, of activation energies along wires' interfaces. Differences between liners or caps were off by 0.39 eV, or 128% of their measured size. Real liners and caps are often amorphous, and ours are crystals.", "clean_interface": {"method": "r²SCAN", "surface_cells_of_wire_and_partner": [8, 9], "angle_between_their_shortest_lattice_vectors_deg": 45.0, "wire_strain_percent": 0, "partner_principal_strains_percent": [-0.7, -0.7], "wire_thickness_A": 15.0, "partner_thickness_A": 8.7, "wire_atoms_in_a_full_layer": 8, "wire_atoms_added_at_the_interface": 2, "wires_outer_layers": [{"atoms": 10, "spacing_from_the_partners_first_layer_A": 2.23}], "pairs_across_the_interface": {"Mo-N": {"shortest_A": 2.03, "within_2.7_A": {"pairs_per_nm2": 11.3, "mean_A": 2.19}}, "Mo-Ti": {"shortest_A": 2.56, "within_3.77_A": {"pairs_per_nm2": 46.6, "mean_A": 3.04}}}, "work_of_separation_J_m2": 2.38, "parted_face": "The faces keep the interface's own arrangement or number of atoms, so they aren't both perfect.", "work_of_adhesion_against_a_perfect_face_J_m2": 2.26, "work_of_parting_one_layer_within_the_wire_J_m2": 4.89, "found_by": "learned potentials' searches over translations and the number of the wire's atoms, with the lowest forms relaxed in r²SCAN. The orientation and termination were chosen, and the interface was kept sharp."}, "in_the_perfect_crystal": [{"defect": "Cu on a site", "searched": {"PET-MAD": {"starts": 5, "forms": 1}, "r²SCAN": {"forms": 1}}, "forms": [{"form": "A", "Cu": {"neighbours_A": {"Mo": [2.74, 2.74, 2.75, 2.75, 2.75, 2.75, 2.75, 2.75, 3.1, 3.1, 3.1, 3.1, 3.1, 3.1]}, "next_atom_beyond_those_A": 4.45, "Voronoi_volume_A3": 15.7, "from_the_nearest_Mo_site_A": 0.0, "Bader_charge_e": -0.35}, "over_the_lowest_form_eV": {"r²SCAN": 0.0}}], "lowest_form_over_the_lowest_state_of_Cu_here_eV": {"r²SCAN": 0.0, "PBEsol": 0.0, "RPBE": 0.0}}, {"defect": "Cu in place of Mo, with one Mo vacancy", "searched": {"PET-MAD": {"starts": 25, "forms": 7, "paths": 16}, "r²SCAN": {"forms": 2, "paths": 2, "further_tops_looked_at": 1}}, "forms": [{"form": "A", "Cu": {"neighbours_A": {"Mo": [2.71, 2.71, 2.71, 2.76, 2.76, 2.76, 2.85, 3.02, 3.02, 3.02, 3.17, 3.17, 3.17]}, "next_atom_beyond_those_A": 4.34, "Voronoi_volume_A3": 17.2, "from_the_nearest_Mo_site_A": 0.11, "Bader_charge_e": -0.36}, "emptiest_Mo_site_before_it_was_emptied": {"neighbours_A": {"Mo": [2.73, 2.73, 2.73, 2.73, 2.73, 2.73, 2.73, 2.73, 3.15, 3.15, 3.15, 3.15, 3.15, 3.15]}, "next_atom_beyond_those_A": 4.46, "Voronoi_volume_A3": 15.6}, "nearest_atom_to_that_site_now_A": 2.61, "Cu_to_that_A": 2.61, "over_the_lowest_form_eV": {"r²SCAN": 0.0}}, {"form": "B", "Cu": {"neighbours_A": {"Mo": [2.73, 2.73, 2.73, 2.73, 2.74, 2.74, 2.74, 2.75, 3.09, 3.09, 3.09, 3.09, 3.11]}, "next_atom_beyond_those_A": 4.43, "Voronoi_volume_A3": 15.9, "from_the_nearest_Mo_site_A": 0.0, "Bader_charge_e": -0.45}, "emptiest_Mo_site_before_it_was_emptied": {"neighbours_A": {"Mo": [2.73, 2.73, 2.73, 2.73, 2.73, 2.73, 2.73, 2.73, 3.15, 3.15, 3.15, 3.15, 3.15, 3.15]}, "next_atom_beyond_those_A": 4.46, "Voronoi_volume_A3": 15.6}, "nearest_atom_to_that_site_now_A": 2.71, "Cu_to_that_A": 3.15, "over_the_lowest_form_eV": {"r²SCAN": 0.34}}], "lowest_form_over_the_lowest_state_of_Cu_here_eV": {"r²SCAN": 2.88, "PBEsol": 2.83, "RPBE": 2.6}, "main_hops": [{"hop": 1, "between_forms": ["A", "A"], "atoms_that_move_A": [["Cu", 2.5]], "Cu_at_the_top": {"neighbours_A": {"Mo": [2.63, 2.63, 2.63, 2.63, 2.63, 2.63]}, "next_atom_beyond_those_A": 3.38, "Voronoi_volume_A3": 19.0, "Bader_charge_e": -0.27}, "top_over_its_two_ends_eV": {"r²SCAN": [0.58, 0.58]}, "top_over_the_lowest_form_eV": {"r²SCAN": 0.58}}, {"hop": 2, "between_forms": ["A", "B"], "atoms_that_move_A": [["Mo", 2.65]], "Mo_at_the_top": {"neighbours_A": {"Mo": [2.6, 2.61, 2.71, 2.71, 2.71], "Cu": [2.65]}, "next_atom_beyond_those_A": 3.18, "Voronoi_volume_A3": 19.1, "Bader_charge_e": 0.17}, "top_over_its_two_ends_eV": {"r²SCAN": [1.35, 1.01]}, "top_over_the_lowest_form_eV": {"r²SCAN": 1.35}}], "lowest_route_in_any_direction": {"hops_in_a_repeat": 5, "repeat_A": 2.74, "highest_hop": 2, "migration_barrier_eV": {"r²SCAN": 1.35, "PBEsol": 1.23, "RPBE": 1.21}}}, {"defect": "Cu as an interstitial, or on a site beside an interstitial Mo atom", "searched": {"PET-MAD": {"starts": 68, "forms": 6, "paths": 140}, "r²SCAN": {"forms": 2, "paths": 14, "further_tops_looked_at": 5}}, "forms": [{"form": "A", "Cu": {"neighbours_A": {"Mo": [2.21, 2.22, 2.22, 2.22, 2.8, 2.82, 2.82, 2.83]}, "next_atom_beyond_those_A": 3.63, "Voronoi_volume_A3": 12.6, "from_the_nearest_Mo_site_A": 1.75, "Bader_charge_e": -0.69}, "over_the_lowest_form_eV": {"r²SCAN": 0.0}}], "lowest_form_over_the_lowest_state_of_Cu_here_eV": {"r²SCAN": 5.48, "PBEsol": 5.53, "RPBE": 5.32}, "main_hops": [{"hop": 1, "between_forms": ["A", "A"], "atoms_that_move_A": [["Cu", 2.75]], "Cu_at_the_top": {"neighbours_A": {"Mo": [2.18, 2.18, 2.24, 2.44, 2.45]}, "next_atom_beyond_those_A": 2.82, "Voronoi_volume_A3": 12.8, "Bader_charge_e": -0.7}, "top_over_its_two_ends_eV": {"r²SCAN": [0.12, 0.12]}, "top_over_the_lowest_form_eV": {"r²SCAN": 0.12}}], "lowest_route_in_any_direction": {"hops_in_a_repeat": 2, "repeat_A": 2.74, "highest_hop": 1, "migration_barrier_eV": {"r²SCAN": 0.12, "PBEsol": 0.12, "RPBE": 0.11}}}], "at_the_interface": [{"defect": "Cu on a site", "searched": {"PET-MAD": {"starts": 29, "forms": 13}, "r²SCAN": {"forms": 1}}, "forms": [{"form": "A", "Cu": {"height_A": -1.68, "neighbours_A": {"Ti": [2.55], "Mo": [2.63, 2.63, 2.63, 2.63, 2.77, 2.77, 2.77, 2.78, 2.8]}, "next_atom_beyond_those_A": 3.4, "Voronoi_volume_A3": 15.1, "from_the_nearest_Mo_site_A": 0.14, "Bader_charge_e": -0.76}, "over_the_lowest_form_eV": {"r²SCAN": 0.0}}], "lowest_form_over_the_lowest_state_of_Cu_here_eV": {"r²SCAN": 0.0, "PBEsol": 0.0, "RPBE": 0.0}}, {"defect": "Cu in place of Mo, with one Mo vacancy", "searched": {"PET-MAD": {"starts": 197, "forms": 189, "paths": 221}, "r²SCAN": {"forms": 10, "paths": 7, "further_tops_looked_at": 16}}, "forms": [{"form": "A", "Cu": {"height_A": -1.65, "neighbours_A": {"Ti": [2.54], "Mo": [2.58, 2.58, 2.6, 2.61, 2.79, 2.79, 2.82, 2.84, 2.84]}, "next_atom_beyond_those_A": 3.35, "Voronoi_volume_A3": 15.2, "from_the_nearest_Mo_site_A": 0.18, "Bader_charge_e": -0.71}, "emptiest_Mo_site_before_it_was_emptied": {"height_A": -0.82, "neighbours_A": {"N": [2.04]}, "next_atom_beyond_those_A": 2.52, "Voronoi_volume_A3": 15.1}, "nearest_atom_to_that_site_now_A": 1.61, "Cu_to_that_A": 4.72, "host_atoms_well_off_their_sites": 1, "over_the_lowest_form_eV": {"r²SCAN": 0.0}}, {"form": "B", "Cu": {"height_A": -1.65, "neighbours_A": {"Ti": [2.54], "Mo": [2.58, 2.58, 2.6, 2.61, 2.79, 2.79, 2.82, 2.84, 2.84]}, "next_atom_beyond_those_A": 3.35, "Voronoi_volume_A3": 15.2, "from_the_nearest_Mo_site_A": 0.17, "Bader_charge_e": -0.71}, "emptiest_Mo_site_before_it_was_emptied": {"height_A": -0.82, "neighbours_A": {"N": [2.03]}, "next_atom_beyond_those_A": 2.51, "Voronoi_volume_A3": 15.1}, "nearest_atom_to_that_site_now_A": 1.56, "Cu_to_that_A": 4.72, "host_atoms_well_off_their_sites": 1, "over_the_lowest_form_eV": {"r²SCAN": 0.06}}, {"form": "C", "Cu": {"height_A": -0.59, "neighbours_A": {"N": [1.9]}, "next_atom_beyond_those_A": 2.45, "Voronoi_volume_A3": 13.8, "from_the_nearest_Mo_site_A": 0.31, "Bader_charge_e": -0.47}, "emptiest_Mo_site_before_it_was_emptied": {"height_A": -1.83, "neighbours_A": {"Ti": [2.56], "Mo": [2.6, 2.61, 2.61, 2.61, 2.74, 2.86, 2.86, 2.86, 2.86]}, "next_atom_beyond_those_A": 3.54, "Voronoi_volume_A3": 15.3}, "nearest_atom_to_that_site_now_A": 2.45, "Cu_to_that_A": 4.86, "over_the_lowest_form_eV": {"r²SCAN": 1.27}}, {"form": "D", "Cu": {"height_A": -1.59, "neighbours_A": {"Mo": [2.57, 2.6, 2.6, 2.67, 2.68, 2.83, 2.9, 2.94, 3.05], "Ti": [2.68], "N": [3.09]}, "next_atom_beyond_those_A": 3.35, "Voronoi_volume_A3": 15.9, "from_the_nearest_Mo_site_A": 0.78, "Bader_charge_e": -0.57}, "emptiest_Mo_site_before_it_was_emptied": {"height_A": -0.82, "neighbours_A": {"N": [2.04]}, "next_atom_beyond_those_A": 2.52, "Voronoi_volume_A3": 15.1}, "nearest_atom_to_that_site_now_A": 1.89, "Cu_to_that_A": 4.26, "host_atoms_well_off_their_sites": 1, "over_the_lowest_form_eV": {"r²SCAN": 1.3}}, {"form": "E", "Cu": {"height_A": -1.63, "neighbours_A": {"Mo": [2.56, 2.56, 2.64, 2.64, 2.65, 2.66, 2.87, 3.01], "Ti": [2.81], "N": [3.08]}, "next_atom_beyond_those_A": 3.58, "Voronoi_volume_A3": 16.4, "from_the_nearest_Mo_site_A": 0.71, "Bader_charge_e": -0.6}, "emptiest_Mo_site_before_it_was_emptied": {"height_A": -1.83, "neighbours_A": {"Ti": [2.56], "Mo": [2.6, 2.61, 2.61, 2.61, 2.74, 2.86, 2.86, 2.86, 2.86]}, "next_atom_beyond_those_A": 3.54, "Voronoi_volume_A3": 15.3}, "nearest_atom_to_that_site_now_A": 2.45, "Cu_to_that_A": 3.35, "over_the_lowest_form_eV": {"r²SCAN": 1.42}}], "lowest_form_over_the_lowest_state_of_Cu_here_eV": {"r²SCAN": 0.66, "PBEsol": 0.78, "RPBE": 0.56}, "main_hops": [{"hop": 1, "between_forms": ["D", "C"], "atoms_that_move_A": [["Cu", 2.37], ["Mo", 2.32], ["Mo", 1.69]], "Cu_at_the_top": {"height_A": -1.01, "neighbours_A": {"Mo": [2.38, 2.46, 2.65, 2.7], "N": [2.46], "Ti": [2.46]}, "next_atom_beyond_those_A": 3.0, "Voronoi_volume_A3": 15.3, "Bader_charge_e": -0.49}, "top_over_its_two_ends_eV": {"r²SCAN": [1.45, 1.48]}, "top_over_the_lowest_form_eV": {"r²SCAN": 2.75}}, {"hop": 2, "between_forms": ["D", "E"], "atoms_that_move_A": [["Mo", 2.84], ["Mo", 2.39], ["Mo", 0.81]], "Mo_at_the_top": {"height_A": -1.33, "neighbours_A": {"Mo": [2.42, 2.46], "N": [2.57], "Ti": [2.67]}, "next_atom_beyond_those_A": 3.02, "Voronoi_volume_A3": 18.4, "Bader_charge_e": 0.02}, "top_over_its_two_ends_eV": {"r²SCAN": [1.46, 1.33]}, "top_over_the_lowest_form_eV": {"r²SCAN": 2.76}}], "lowest_route_along_[010]": {"hops_in_a_repeat": 14, "repeat_A": {"[010]": 6.3, "[-100]": 6.3}, "highest_hop": 2, "migration_barrier_eV": {"r²SCAN": 2.76, "PBEsol": 2.7, "RPBE": 2.57}}, "lowest_route_along_[-100]": {"hops_in_a_repeat": 14, "repeat_A": {"[010]": 6.3, "[-100]": 6.3}, "highest_hop": 2, "migration_barrier_eV": {"r²SCAN": 2.76, "PBEsol": 2.7, "RPBE": 2.57}}}, {"defect": "Cu as an interstitial, or on a site beside an interstitial Mo atom", "searched": {"PET-MAD": {"starts": 259, "forms": 104, "paths": 1402}, "r²SCAN": {"forms": 15, "paths": 17, "further_tops_looked_at": 59}}, "forms": [{"form": "A", "Cu": {"height_A": -1.83, "neighbours_A": {"Mo": [2.39, 2.5, 2.5, 2.67, 2.73, 2.73, 2.73, 2.73, 2.74], "Ti": [2.86]}, "next_atom_beyond_those_A": 3.43, "Voronoi_volume_A3": 14.2, "from_the_nearest_Mo_site_A": 0.2, "Bader_charge_e": -0.72}, "Mo_atom_farthest_off_a_site": {"height_A": -1.94, "neighbours_A": {"Mo": [2.31, 2.43, 2.43, 2.58, 2.58, 2.78, 2.81, 2.87, 2.87], "Ti": [3.04]}, "next_atom_beyond_those_A": 3.71, "Voronoi_volume_A3": 13.7, "from_the_nearest_Mo_site_A": 1.29}, "Cu_to_that_A": 4.04, "host_atoms_well_off_their_sites": 2, "over_the_lowest_form_eV": {"r²SCAN": 0.0}}, {"form": "B", "Cu": {"height_A": -1.83, "neighbours_A": {"Mo": [2.39, 2.5, 2.5, 2.66, 2.73, 2.73, 2.73, 2.73, 2.74], "Ti": [2.85]}, "next_atom_beyond_those_A": 3.45, "Voronoi_volume_A3": 14.2, "from_the_nearest_Mo_site_A": 0.19, "Bader_charge_e": -0.73}, "Mo_atom_farthest_off_a_site": {"height_A": -1.94, "neighbours_A": {"Mo": [2.31, 2.43, 2.43, 2.58, 2.58, 2.77, 2.81, 2.87, 2.87], "Ti": [3.05]}, "next_atom_beyond_those_A": 3.7, "Voronoi_volume_A3": 13.8, "from_the_nearest_Mo_site_A": 1.31}, "Cu_to_that_A": 4.05, "host_atoms_well_off_their_sites": 2, "over_the_lowest_form_eV": {"r²SCAN": 0.04}}, {"form": "C", "Cu": {"height_A": -0.57, "neighbours_A": {"N": [1.93]}, "next_atom_beyond_those_A": 2.37, "Voronoi_volume_A3": 13.2, "from_the_nearest_Mo_site_A": 1.28, "Bader_charge_e": -0.38}, "host_atoms_well_off_their_sites": 1, "over_the_lowest_form_eV": {"r²SCAN": 0.57}}, {"form": "D", "Cu": {"height_A": -1.76, "neighbours_A": {"Mo": [2.4, 2.4, 2.4, 2.65, 2.65, 2.74, 2.74, 2.86, 2.89], "Ti": [2.85]}, "next_atom_beyond_those_A": 3.38, "Voronoi_volume_A3": 14.1, "from_the_nearest_Mo_site_A": 1.72, "Bader_charge_e": -0.72}, "over_the_lowest_form_eV": {"r²SCAN": 1.55}}], "lowest_form_over_the_lowest_state_of_Cu_here_eV": {"r²SCAN": 2.44, "PBEsol": 2.35, "RPBE": 2.32}, "main_hops": [{"hop": 1, "between_forms": ["C", "D"], "atoms_that_move_A": [["Cu", 3.62], ["Mo", 1.04]], "Cu_at_the_top": {"height_A": -1.39, "neighbours_A": {"Mo": [2.33, 2.37, 2.4, 2.47, 2.52], "Ti": [2.52]}, "next_atom_beyond_those_A": 2.9, "Voronoi_volume_A3": 13.9, "Bader_charge_e": -0.72}, "top_over_its_two_ends_eV": {"r²SCAN": [1.31, 0.33]}, "top_over_the_lowest_form_eV": {"r²SCAN": 1.88}}], "lowest_route_along_[010]": {"hops_in_a_repeat": 6, "repeat_A": {"[010]": 6.3, "[-100]": 6.3}, "highest_hop": 1, "migration_barrier_eV": {"r²SCAN": 1.88, "PBEsol": 1.96, "RPBE": 1.75}}, "lowest_route_along_[-100]": {"hops_in_a_repeat": 6, "repeat_A": {"[010]": 6.3, "[-100]": 6.3}, "highest_hop": 1, "migration_barrier_eV": {"r²SCAN": 1.88, "PBEsol": 1.96, "RPBE": 1.75}}}], "result": {"in the perfect crystal": {"carried_in_r²SCAN_by": "Cu in place of Mo, with one Mo vacancy", "activation_energy_eV": {"r²SCAN": 4.23, "PBEsol": 4.06, "RPBE": 3.81}}, "along [010]": {"carried_in_r²SCAN_by": "Cu in place of Mo, with one Mo vacancy", "activation_energy_eV": {"r²SCAN": 3.42, "PBEsol": 3.48, "RPBE": 3.13}}, "along [-100]": {"carried_in_r²SCAN_by": "Cu in place of Mo, with one Mo vacancy", "activation_energy_eV": {"r²SCAN": 3.42, "PBEsol": 3.48, "RPBE": 3.13}}, "segregation_energy_eV_negative_if_bound": {"r²SCAN": -2.33, "PBEsol": -2.23, "RPBE": -2.08}, "easiest_top_over_the_lowest_state_in_the_perfect_crystal_eV": {"r²SCAN": 1.09, "PBEsol": 1.25, "RPBE": 1.05}, "easiest_direction_less_the_perfect_crystal_eV": {"r²SCAN": -0.82, "PBEsol": -0.58, "RPBE": -0.68}, "agreement": "The methods agree on the sign. In r²SCAN, PBEsol and RPBE the activation energy is lower along the interface. They span 0.24 eV, or 29% of the largest.", "with_the_segregation_energy_counted": {"about": "That difference plus the segregation energy is the change in the activation energy of the flux of Cu, while it's dilute and in equilibrium with the perfect crystal. A strongly bound one soon fills its sites, and then gains less.", "easiest_direction_less_the_perfect_crystal_eV": {"r²SCAN": -3.15, "PBEsol": -2.81, "RPBE": -2.76}, "agreement": "The methods agree on the sign. In r²SCAN, PBEsol and RPBE that flux has a lower activation energy along the interface. They span 0.39 eV, or 12% of the largest."}, "log10_rates": {"about": "The common logarithm of (kT/h) exp(−E/kT), per second, with that activation energy as E. The prefactor is assumed, and entropies and correlation are left out, so it may be off by a few powers of ten.", "at_100_C": {"easiest direction": {"r²SCAN": -33.3, "PBEsol": -34.1, "RPBE": -29.4, "spread": 4.7}, "perfect crystal": {"r²SCAN": -44.2, "PBEsol": -41.9, "RPBE": -38.6, "spread": 5.6}}, "at_400_C": {"easiest direction": {"r²SCAN": -12.5, "PBEsol": -12.9, "RPBE": -10.3, "spread": 2.6}, "perfect crystal": {"r²SCAN": -18.5, "PBEsol": -17.2, "RPBE": -15.4, "spread": 3.1}}}}, "structures": {"of": "Cu in place of Mo, with one Mo vacancy, at the interface, relaxed in r²SCAN", "cell_A": [[6.3013, 6.3013, 0.0], [-6.3013, 6.3013, 0.0], [-0.3913, -0.3913, 23.6406]], "interface_at_z_A": 11.82, "symbols": "Ti N Ti N Ti N Ti N Ti N Ti N Ti N Ti N Ti N Mo Mo Mo Mo Mo Mo Mo Mo Ti N Ti N Ti N Ti N Ti N Ti N Ti N Ti N Ti N Ti N Ti N Ti N Ti N Ti N Ti N Ti N Ti N Ti N Ti N Ti N Ti N Ti N Ti N Ti N Ti N Ti N Ti N Mo Mo Mo Mo Mo Mo Mo Mo Mo Mo Mo Mo Mo Mo Mo Mo Mo Mo Mo Mo Mo Mo Mo Mo Mo Mo Mo Mo Mo Mo Mo Mo Mo Mo Mo Mo Mo Mo Mo Mo Mo Mo Mo Mo Mo Mo Mo Mo Mo Mo Mo Mo Mo Mo Mo Mo Mo Mo Mo Mo Mo Mo Mo Mo Cu", "lowest_form_A": [[6.43, -4.07, 19.22], [6.33, -6.25, 19.46], [2.11, 0.07, 19.35], [2.19, -2.01, 19.34], [4.27, -2.09, 19.35], [4.25, -4.17, 19.46], [10.57, 0.07, 19.35], [10.54, -2.02, 19.36], [6.41, 4.2, 19.25], [6.34, 2.15, 19.35], [8.4, 2.21, 19.25], [8.48, 0.04, 19.36], [8.42, -2.08, 19.26], [2.19, 2.15, 19.35], [4.27, 2.18, 19.27], [4.27, 0.07, 19.15], [6.38, 0.07, 19.27], [6.35, -2.0, 19.35], [5.86, 5.15, 21.56], [5.78, -4.72, 21.58], [9.35, 1.66, 21.56], [2.71, -1.48, 21.5], [2.71, 1.81, 21.5], [9.28, -1.22, 21.51], [6.01, -1.49, 21.5], [6.02, 1.83, 21.51], [6.36, 2.16, 12.71], [6.38, 0.04, 12.77], [8.47, 0.07, 12.92], [8.49, -2.0, 12.89], [4.27, 4.27, 12.92], [4.23, 2.18, 12.77], [4.32, 0.12, 12.95], [4.27, -2.05, 13.01], [6.41, -2.08, 12.96], [6.36, -4.14, 12.83], [8.42, -4.09, 12.96], [2.15, 0.07, 13.01], [2.09, -2.11, 12.95], [8.49, 2.14, 12.78], [4.3, -4.19, 12.97], [10.57, 0.07, 13.02], [6.31, -6.2, 12.97], [6.34, 4.29, 12.78], [6.37, 0.07, 14.99], [6.36, -2.03, 15.04], [8.48, -2.02, 15.06], [2.17, 2.17, 15.04], [4.27, 2.17, 14.99], [4.26, 0.07, 15.02], [4.26, -2.04, 15.01], [4.25, -4.14, 15.07], [6.36, -4.13, 15.07], [0.06, 0.06, 15.07], [2.16, 0.06, 15.01], [2.16, -2.04, 15.04], [8.45, 2.16, 15.02], [8.46, 0.07, 15.03], [10.54, 0.05, 15.08], [10.56, -2.04, 15.03], [6.36, 4.25, 15.02], [6.36, 2.16, 14.96], [6.34, -2.02, 17.17], [6.36, -4.14, 17.17], [2.18, 2.14, 17.17], [2.15, 0.06, 17.19], [4.25, 0.05, 17.18], [4.26, -2.05, 17.19], [4.26, -4.16, 17.23], [10.57, 0.07, 17.23], [6.34, -6.24, 17.23], [6.36, 4.26, 17.16], [2.18, -2.02, 17.17], [8.46, 2.16, 17.16], [8.48, 0.06, 17.19], [8.46, -2.04, 17.17], [10.56, -2.01, 17.19], [4.26, 2.17, 17.16], [6.35, 2.15, 17.16], [6.37, 0.07, 17.16], [1.26, 0.19, 23.05], [7.54, -2.96, 23.02], [4.39, -2.94, 23.05], [4.38, 0.19, 22.97], [4.39, 3.32, 23.01], [10.68, 0.18, 23.21], [7.52, 0.19, 23.01], [7.53, 3.33, 23.03], [3.21, 2.15, 1.0], [9.49, -1.01, 1.0], [6.35, -0.99, 1.0], [6.34, 2.15, 1.0], [6.36, 5.29, 1.02], [6.36, -4.14, 1.02], [9.49, 2.16, 1.02], [3.21, -0.99, 1.01], [4.77, 3.72, 2.56], [11.07, 0.57, 2.64], [7.92, 0.57, 2.56], [7.92, 3.73, 2.58], [1.63, 0.57, 2.57], [7.93, -2.57, 2.58], [4.77, -2.57, 2.57], [4.77, 0.58, 2.55], [9.49, 2.15, 4.19], [3.2, -1.0, 4.19], [6.34, 5.29, 4.19], [6.35, -4.15, 4.18], [6.34, -1.0, 4.18], [6.34, 2.15, 4.19], [3.2, 2.15, 4.18], [9.49, -1.01, 4.18], [4.76, -2.57, 5.74], [4.76, 0.57, 5.75], [1.62, 0.56, 5.74], [7.92, -2.58, 5.78], [7.92, 0.57, 5.74], [7.92, 3.73, 5.77], [4.77, 3.73, 5.74], [11.07, 0.57, 5.8], [6.36, -0.99, 7.35], [6.35, 2.15, 7.35], [3.21, 2.16, 7.35], [9.49, -1.01, 7.35], [9.48, 2.12, 7.36], [3.19, -1.01, 7.38], [6.31, 5.28, 7.36], [6.34, -4.16, 7.32], [7.92, 0.56, 8.87], [7.99, 3.8, 9.01], [4.76, 3.72, 8.87], [11.03, 0.54, 9.08], [4.89, -2.7, 8.79], [4.7, 0.5, 8.98], [1.49, 0.69, 8.79], [7.92, -2.58, 9.01], [9.15, 2.07, 10.6], [2.28, -0.08, 11.01], [6.27, 4.96, 10.6], [6.31, -4.18, 10.56], [6.39, -0.6, 10.63], [3.6, 2.19, 10.62], [4.12, -1.92, 11.01], [9.35, -1.15, 10.49], [6.35, 2.15, 10.17]], "top_of_the_easiest_route_A": [[6.43, -4.07, 19.22], [6.33, -6.25, 19.46], [2.11, 0.07, 19.35], [2.19, -2.01, 19.34], [4.27, -2.09, 19.35], [4.25, -4.17, 19.46], [10.57, 0.07, 19.35], [10.54, -2.02, 19.36], [6.41, 4.2, 19.25], [6.34, 2.15, 19.35], [8.4, 2.21, 19.25], [8.48, 0.04, 19.36], [8.42, -2.08, 19.26], [2.19, 2.15, 19.35], [4.27, 2.18, 19.27], [4.27, 0.07, 19.15], [6.38, 0.07, 19.27], [6.35, -2.0, 19.35], [5.86, 5.15, 21.56], [5.78, -4.72, 21.58], [9.35, 1.66, 21.56], [2.71, -1.48, 21.5], [2.71, 1.81, 21.5], [9.28, -1.22, 21.51], [6.01, -1.49, 21.5], [6.02, 1.83, 21.51], [6.47, 2.12, 12.97], [6.42, -0.02, 12.83], [8.45, 0.01, 12.98], [8.52, -2.12, 12.98], [4.41, 4.18, 12.95], [4.39, 2.14, 12.8], [4.37, 0.12, 12.94], [4.31, -2.08, 13.02], [6.42, -2.15, 12.94], [6.4, -4.2, 12.83], [8.53, -4.19, 12.9], [2.21, 0.04, 12.89], [2.11, -2.07, 13.0], [8.52, 2.13, 12.88], [4.32, -4.19, 12.96], [10.6, 0.01, 12.97], [6.41, -6.3, 12.85], [6.42, 4.22, 13.03], [6.4, 0.02, 15.03], [6.4, -2.07, 15.05], [8.5, -2.09, 15.03], [2.2, 2.13, 15.01], [4.32, 2.14, 15.03], [4.3, 0.04, 15.02], [4.3, -2.07, 15.03], [4.29, -4.17, 15.06], [6.4, -4.18, 15.07], [0.1, 0.04, 15.04], [2.19, 0.05, 14.98], [2.2, -2.06, 15.07], [8.51, 2.13, 15.06], [8.51, 0.02, 15.06], [10.61, 0.03, 15.02], [10.6, -2.07, 15.05], [6.4, 4.24, 15.11], [6.41, 2.13, 15.05], [6.36, -2.04, 17.19], [6.38, -4.16, 17.17], [2.19, 2.12, 17.18], [2.16, 0.05, 17.18], [4.27, 0.04, 17.18], [4.28, -2.06, 17.2], [4.28, -4.18, 17.23], [10.59, 0.05, 17.21], [6.36, -6.25, 17.25], [6.38, 4.25, 17.2], [2.2, -2.03, 17.19], [8.48, 2.15, 17.18], [8.51, 0.04, 17.2], [8.48, -2.06, 17.17], [10.58, -2.02, 17.21], [4.28, 2.16, 17.17], [6.37, 2.13, 17.17], [6.38, 0.04, 17.17], [1.23, 0.22, 23.04], [7.51, -2.94, 23.0], [4.36, -2.92, 23.04], [4.36, 0.21, 22.96], [4.36, 3.35, 23.0], [10.65, 0.2, 23.19], [7.49, 0.22, 23.0], [7.5, 3.36, 23.02], [3.16, 2.2, 0.99], [9.43, -0.96, 1.0], [6.29, -0.94, 0.99], [6.29, 2.19, 0.99], [6.3, 5.33, 1.01], [6.31, -4.09, 1.01], [9.43, 2.21, 1.01], [3.15, -0.95, 1.0], [4.7, 3.79, 2.55], [11.0, 0.64, 2.6], [7.84, 0.64, 2.55], [7.85, 3.79, 2.57], [1.56, 0.64, 2.55], [7.85, -2.5, 2.54], [4.69, -2.5, 2.55], [4.7, 0.64, 2.54], [9.38, 2.24, 4.17], [3.1, -0.91, 4.17], [6.25, 5.38, 4.18], [6.24, -4.06, 4.13], [6.24, -0.9, 4.16], [6.23, 2.24, 4.18], [3.1, 2.23, 4.15], [9.4, -0.92, 4.16], [4.63, -2.46, 5.7], [4.65, 0.68, 5.76], [1.5, 0.66, 5.7], [7.81, -2.46, 5.68], [7.8, 0.68, 5.74], [7.79, 3.83, 5.77], [4.65, 3.83, 5.73], [10.94, 0.67, 5.72], [6.19, -0.82, 7.32], [6.18, 2.28, 7.39], [3.08, 2.28, 7.27], [9.34, -0.87, 7.32], [9.28, 2.27, 7.32], [3.02, -0.89, 7.36], [6.2, 5.39, 7.34], [6.2, -4.03, 7.2], [7.76, 0.7, 8.92], [7.76, 3.88, 9.02], [4.49, 3.92, 8.95], [10.99, 0.84, 8.74], [4.73, -2.56, 8.73], [4.5, 0.67, 9.02], [1.4, 0.86, 8.77], [7.65, -2.49, 8.73], [8.88, 2.18, 10.72], [8.73, 6.17, 10.78], [6.21, -4.03, 10.53], [6.38, -0.59, 10.67], [5.5, 2.3, 10.49], [2.4, 4.22, 10.91], [10.19, -0.05, 10.94], [4.12, -1.93, 11.02], [-0.06, -0.78, 10.26]]}, "run_times": ["search for forms and paths on the learned potential PET-MAD, 72 runs (127 to 147 atoms): 3 to 1,375 s each on 8 vCPUs (AMD EPYC, Intel Xeon).", "search for forms and paths on the learned potential PET-MAD, 3 runs (145 to 147 atoms): 61 to 12,899 s each on 16 vCPUs (AMD EPYC, Intel Xeon).", "force constants on the learned potential PET-MAD, from which DFT's optimiser starts, 30 runs (145 to 147 atoms): 31 to 136 s each on 8 vCPUs (AMD EPYC, Intel Xeon).", "r²SCAN relaxations of forms, paths and saddles in the DFT code, 51 runs (145 to 147 atoms): 12 to 185 s each on one H100.", "r²SCAN single point, with a search for lower electronic states, in the DFT code, 20 runs (127 to 147 atoms): 36 to 68 s each on one H100.", "PBEsol stresses of the perfect crystal, for its lattice, in the DFT code (1 atoms): 5 s on 16 vCPUs (AMD EPYC).", "PBEsol single point, with a search for lower electronic states, in the DFT code, 12 runs (127 to 147 atoms): 26 to 39 s each on one H100.", "RPBE stresses of the perfect crystal, for its lattice, in the DFT code (1 atoms): 4 s on 16 vCPUs (AMD EPYC).", "RPBE single point, with a search for lower electronic states, in the DFT code, 12 runs (127 to 147 atoms): 16 to 42 s each on one H100.", "r²SCAN single point, with a search for lower electronic states, in the DFT code (146 atoms): 46 s on one H200.", "PBEsol single point, with a search for lower electronic states, in the DFT code (146 atoms): 37 s on one H200.", "RPBE single point, with a search for lower electronic states, in the DFT code (146 atoms): 33 s on one H200.", "r²SCAN relaxations of forms, paths and saddles in the DFT code, 28 runs (127 to 129 atoms): 35 to 7,001 s each on 8 vCPUs (AMD EPYC, AMD EPYC 9755).", "PBEsol single point, with a search for lower electronic states, in the DFT code, 2 runs (128 atoms): 217 to 271 s each on 16 vCPUs (AMD EPYC).", "RPBE single point, with a search for lower electronic states, in the DFT code, 2 runs (128 atoms): 160 to 407 s each on 16 vCPUs (AMD EPYC, Intel Xeon 6975P-C).", "r²SCAN single point, with a search for lower electronic states, in the DFT code (128 atoms): 387 s on 16 vCPUs (AMD EPYC)."]}